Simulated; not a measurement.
{"formula": "NiVF6", "space_group": "P-1", "property": "magnetic ordering temperature, exchange couplings and magnons", "method": {"name": "r²SCAN+U (U = 2.4 eV on Ni and 1 eV on V) fit to collinear orders' energies, with a classical Monte Carlo", "program": "The DFT code and UppASD 6.0.2", "known_error": "On oxides and fluorides with a U it was mostly too low, and came within a quarter of the measured ordering temperature for 7 of 9 in our first test but only 1 of 11 in a second, where it gave 0.1 to 2 times the measured one, and it was far too high for a ferromagnetic iodide."}, "notes": ["The couplings are from the energies of collinear orders, with the relaxed crystal held. 12 runs were made, in cells of up to 32 atoms. The k-meshes have 36 to 60 points.", "The magnons are from linear spin-wave theory without anisotropy.", "The Curie–Weiss temperature is much rougher than an ordering temperature, and can have the wrong sign where couplings compete.", "A coupling's neighbours are the number of such pairs that an atom of its first site has, on average.", "With a U the couplings and magnons may still be too strong. Classical spins order too low, which can hide that in the temperature.", "The remaining notes are on the crystal's structure and ground state.", "The crystal's structure is within 0.1 Å of space group R-3.", "In our tests on five chlorides and bromides, the gap in r²SCAN with a U was up to 1.5 eV too narrow. We have tested no fluoride, whose gap may be several eV too narrow.", "r²SCAN+U can choose the wrong magnetic order, or give one to a crystal that really has none.", "With a U, an order of the d orbitals can distort a crystal far more than it really does."], "caution": "Some of these results are doubtful; see the notes after them.", "structure": {"cell": {"a": 4.961, "b": 4.977, "c": 5.298, "alpha": 89.74, "beta": 62.12, "gamma": 60.35}, "sites": [["Ni", "1a", 0, 0, 0], ["V", "1g", 0, 0.5, 0.5], ["F", "2i", 0.1201, 0.141, 0.2649], ["F", "2i", 0.1266, 0.2608, 0.7432], ["F", "2i", 0.4791, 0.3783, 0.2542]], "relaxed_in": "r²SCAN+U (U = 2.4 eV on Ni and 1 eV on V)", "starting_structure": "a calculated one, made by putting other elements into a structure from the Materials Project or the Crystallography Open Database and relaxing it with the learned potential PET-OMat"}, "values": {"neel_temperature_K": 19, "mean_field_temperature_K": 41, "curie_weiss_temperature_K": -23, "model_keeps_the_order": true, "magnon_bandwidth_meV": 23, "fastest_magnon_speed_km_per_s": 5.5, "slowest_magnon_speed_km_per_s": 0.37, "mean_spins_with_what_they_induce_μB": {"Ni": 2.0, "V": 1.0}, "chief_couplings": [{"pair": "Ni–V", "distance_Å": 3.63, "neighbours": 2, "spins": "opposed", "J_meV": -4.37}, {"pair": "Ni–V", "distance_Å": 3.65, "neighbours": 4, "spins": "parallel", "J_meV": 0.65}, {"pair": "Ni–Ni", "distance_Å": 4.96, "neighbours": 2, "spins": "parallel", "J_meV": -0.6}, {"pair": "Ni–Ni", "distance_Å": 4.98, "neighbours": 2, "spins": "opposed", "J_meV": -0.05}, {"pair": "V–V", "distance_Å": 4.98, "neighbours": 2, "spins": "opposed", "J_meV": 0.17}]}, "ground_state": {"method": "r²SCAN+U", "program": "dft", "energy_above_hull_meV_per_atom": 0, "magnetic_order": "antiferromagnetic"}, "notes_on_the_results": {"notes": ["They are fitted to E = −Σ J e·e over pairs of unit vectors, so a positive J favours parallel spins. There are 7 couplings, out to 5.0 Å, which take in those of longer bonds. Of the couplings, 1 is too small to tell from none, and taken as none. The fit misses the energies by 0.03 meV per spin, where those energies span 11 meV per spin.", "All of one atom's couplings add up to: Ni +10.2, V +11.0 meV. In such a sum each counts as positive where it favours this order. In the model, parallel spins lie 8.6 meV per spin above this order, with the structure held.", "In the model this order is stable against every small turn, so no spiral, canting or other order lies lower.", "In one direction its order has next to no stiffness, since its layers or chains are hardly coupled or since couplings cancel, and a lone layer or chain of such spins never quite orders. So the Monte Carlo's figure is only an estimate: the temperature at which the order spreads across the finite sample that was simulated, or across one of its layers. Whether and where the real crystal orders would depend on its anisotropy and on quantum fluctuations, which are left out.", "With the same couplings, quantum spins that all had one S would have mean-field and Curie–Weiss temperatures (S + 1)/S times as large as these classical ones. But the model's moments differ in size, and if the real spins do too, no such factor holds.", "The remaining notes are on the crystal's structure and ground state.", "The crystal's relaxation began in space group R-3 with 8 atoms in the primitive cell, and didn't keep that symmetry."]}, "run_times": {"this_property": ["r²SCAN+U single point, 12 runs (spin-polarised): from 8 s (16 atoms, 60 k-points) to 26 s (32 atoms, 36 k-points) on 16 vCPUs (AMD EPYC), summing to 3.5 min.", "UppASD, classical Heisenberg Monte Carlo temperature scan with the model's ground state and spin waves (4 spins and 18 couplings per cell, supercells of some thousands of spins): 36 s on 16 vCPUs (AMD EPYC).", "Together these used 65 vCPU-minutes."]}}